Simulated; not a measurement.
{"formula": "Tl3LaO6", "space_group": "P2_1/m", "property": "orbital make-up of the electronic states", "method": {"name": "r²SCAN, with Löwdin's projections of the states", "program": "our DFT code", "known_error": "In our tests on 61 crystals, our DFT code and VASP agreed within 0.05 eV on a centre and 1 point on a share nine times in ten, but another choice of orbitals often changes a share by 10 to 60% of itself, and typically moves a centre by 0.1 eV, or by 0.3 for an early metal's d and 0.7 for a metal's p."}, "notes": ["Our DFT code projects the states on free atoms' orbitals, made orthogonal by Löwdin's method, and our own script averages over energy, so counts and shares are approximate.", "A shell's centre is the mean energy of the middle 80% of its filled states, over all its element's atoms, and its marks are the means around their 10% and 90% points. Its count includes its share of the bonds, so a formally empty shell has one too.", "What a shell has below the lowest energy that is counted, as in the 2s bands of N, O and F, is left out, so its count can be short.", "Energies are from the valence-band top, and states are counted down to −12 eV, or −17 for Tl 6s. A shell may have gaps between its marks, so its centre is a mean and needn't be a level. Weight in a distant band can pull a mark far out, and the centre too.", "The shares of the highest filled and the lowest empty state are means over any states that are degenerate with them. Those within 0.3 eV can differ, since a flatter band nearby can outweigh that state.", "The rest of the states lies in shells that aren't named, such as most elements' outer s, or in no orbital, as between the atoms. Most metals' empty p shells aren't projected on, so their neighbours' counts and shares take in part of that weight.", "The d shell of La is wide enough to take in part of the neighbours' states, so its weight in the filled states can be too high.", "The f shell of La is empty in the free atom, so its count is mixed in from other states, and its weight in the filled states depends much on the projection.", "These states are calculated without spin–orbit coupling, which would split Tl 6p."], "structure": {"cell": {"a": 9.359, "b": 3.481, "c": 9.327, "beta": 108.88}, "sites": [["Tl", "2e", 0.01, 0.25, 0.1806], ["Tl", "2e", 0.33, 0.25, 0.9514], ["Tl", "2e", 0.5907, 0.25, 0.6682], ["La", "2e", 0.1951, 0.25, 0.5604], ["O", "2e", 0.1005, 0.25, 0.9638], ["O", "2e", 0.2528, 0.25, 0.302], ["O", "2e", 0.5542, 0.25, 0.8956], ["O", "2e", 0.5905, 0.25, 0.422], ["O", "2e", 0.7756, 0.25, 0.224], ["O", "2e", 0.9505, 0.25, 0.6033]], "relaxed_in": "r²SCAN", "starting_structure": "a calculated one from the Alexandria database"}, "values": {"filled_shells": {"Tl 6s": {"electrons_per_atom": 0.8, "centre_eV": -5.13, "lower_mark_eV": -5.8, "upper_mark_eV": -3.7}, "Tl 6p": {"electrons_per_atom": 0.7, "centre_eV": -2.66, "lower_mark_eV": -5.2, "upper_mark_eV": -1.3}, "La 5d": {"electrons_per_atom": 1.2, "centre_eV": -2.11, "lower_mark_eV": -4.7, "upper_mark_eV": -0.7}, "La 4f": {"electrons_per_atom": 0.2, "centre_eV": -1.19, "lower_mark_eV": -3.4, "upper_mark_eV": -0.3}, "O 2p": {"electrons_per_atom": 4.9, "centre_eV": -1.78, "lower_mark_eV": -4.9, "upper_mark_eV": -0.4}}, "shares_within_0.3_eV_of_the_valence_band_top_percent": {"O 2p": 92, "La 5d": 1, "La 4f": 1, "Tl 6p": 1, "the rest": 6}, "shares_within_0.3_eV_of_the_conduction_band_bottom_percent": {"O 2p": 40, "Tl 6s": 30, "Tl 6p": 2, "La 4f": 1, "the rest": 27}, "shares_of_the_highest_filled_state_percent": {"O 2p": 93, "La 4f": 1, "the rest": 5}, "shares_of_the_lowest_empty_state_percent": {"O 2p": 34, "Tl 6s": 32, "Tl 6p": 2, "the rest": 32}}, "ground_state": {"method": "r²SCAN", "program": "our DFT code", "energy_above_hull_meV_per_atom": 41, "magnetic_order": "none"}, "notes_on_the_results": {"notes": ["The remaining notes are on the crystal's structure and ground state.", "At its size, the gap in r²SCAN is typically 20 to 40% too narrow, by our tests, and can be under half the real one."]}, "run_times": {"this_property": ["Our DFT code, r²SCAN single point with density of states (20 atoms, 144 k-points, 784-point k-mesh for the density of states): 77 s on 16 vCPUs (Intel Xeon)."]}}